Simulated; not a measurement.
{"formula": "BaRhPdIn2", "space_group": "P4/nmm", "property": "optical response and colour of a metal", "method": {"name": "r²SCAN", "program": "dft", "known_error": "In our tests on 21 metals, its reflectance near 633 nm missed the measured one by 4 percentage points in the median, but by 19 to 28 in copper, TiN and AuAl₂, and in an earlier test by 38 in VN."}, "notes": ["The spectrum is that of independent particles, without local fields or spin–orbit coupling. The free electrons' damping isn't calculated, but taken as 0.1 eV. The transitions between bands are smeared by 0.1 eV, and their lifetimes, which would smooth peaks and dips, are left out.", "A reflectance is a flat surface's at normal incidence, and the colour is that of its mirror reflection in daylight. They and ε are means over polarisations. The film is free-standing and has that mean ε, and the sunlight is AM1.5G. The sphere is far smaller than the wavelength, and a value for a range is a mean over photon energy.", "The lowest plasmon is taken as the first energy at which ε₁ rises through zero with an ε₂ under 2, or under 5 if that zero is sharp. The strongest peak of energy loss can lie far higher. Over 8 eV ε₁ often grazes zero, so the plasmon can be many eV wide, and another zero could have counted. Its energy hasn't been tested against measurement."], "values": {"unscreened_plasma_energy_of_free_electrons_eV": 4.01, "least_unscreened_plasma_energy_over_polarisations_eV": 2.97, "polarisation_of_plasmon_and_onset": "across c", "lowest_plasmon_eV": 10.32, "interband_onset_eV": null, "reflectance_percent": {"450 nm": 49, "550 nm": 62, "633 nm": 63, "650 nm": 63}, "permittivity_at_633_nm": {"ε1": -8.9, "ε2": 16}, "interband_ε2": {"0.5 eV": 52, "0.75 eV": 38, "1 eV": 35, "1.25 eV": 27, "1.5 eV": 20, "2 eV": 15, "3 eV": 7.2, "5 eV": 3.8}, "plasmonic_quality_−ε1/ε2_at_633_nm": 0.55, "colour_CIELAB": {"L*": 83, "a*": -2, "b*": 11, "C*": 11}, "sunlight_absorbed_by_an_opaque_piece_percent": 37, "daylight_through_a_10_nm_film_percent": 34, "width_of_hyperbolic_range_eV": 0.0, "absorption_of_a_small_sphere_in_water_um2_per_um3": {"400 to 700 nm": 28, "700 to 1350 nm": 5.7}, "mean_interband_ε2_from_800_to_2500_nm": 33}, "structure": {"origin_choice": 2, "cell": {"a": 4.802, "c": 10.491}, "sites": [["Ba", "2c", 0.25, 0.25, 0.2391], ["Rh", "2c", 0.25, 0.25, 0.6199], ["Pd", "2a", 0.75, 0.25, 0], ["In", "2b", 0.75, 0.25, 0.5], ["In", "2c", 0.25, 0.25, 0.8763]], "relaxed_in": "r²SCAN", "starting_structure": "a calculated one from the Open Quantum Materials Database"}, "ground_state": {"method": "r²SCAN", "program": "dft", "energy_above_hull_meV_per_atom": 33, "magnetic_order": "none"}, "notes_on_the_results": {"notes": ["The free electrons' plasma energy is 4.01 eV (4.4 across c and 3.0 along c). The plasmon is given for light polarised across c, where the crystal conducts best. That polarisation's ε₁ first rises through zero at 4.63 eV, but with an ε₂ of 3.8 that is too damped to count as a plasmon. With such a loss a zero counts only if its width is under a fifth of its energy, and this one's width is 3.95 eV. The lowest zero that is sharp, or has little loss, is the plasmon at 10.32 eV. By axis, the lowest plasmons are: none under 8 eV (a zero at 4.63 eV is too damped) across c and 5.29 eV (a zero at 0.46 eV is too damped) along c.", "Up to 8 eV, the mean ε₂ of the transitions between bands has a local peak of 4.6 at 6.8 eV. For light polarised across c, the ε₂ of the transitions between bands is already over 1 at 0.3 eV, the lowest energy that is looked at, so no onset is given. A clear window, in which it stays under 1 just above the plasmon, is looked for only where the plasmon lies under 5 eV.", "Between 0.5 and 5 eV, a small sphere of it in water absorbs with its most prominent peak at 4.12 eV, where its cross-section for each volume is 81 μm² per μm³ and ε is −1.6 + 4.1i for the polarisation that absorbs most. The sphere's plasmon needs ε₁ near −3.5 and a small ε₂.", "From 4.63 eV to 5.28 eV, ε₁ is negative for one polarisation and positive for another, and that is the widest of several such stretches. But to count as hyperbolic it has to be larger in size than ε₂ in both, and no such range is 0.05 eV wide. Within that stretch it comes nearest at 5.08 eV, where ε is 0.58 + 4.0i across c and −0.95 + 3.4i along c."]}, "run_times": {"this_property": ["r²SCAN single point with independent-particle optics (10 atoms, 294 k-points, 147-point k-mesh for the optics, 172 bands, k·p interpolation between the k-points): 94 s on 4 vCPUs (AMD EPYC)."]}}